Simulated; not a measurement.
{"formula": "La2Ge", "space_group": "Pnma", "property": "Bader charges", "method": {"name": "r²SCAN, with Bader's analysis of the density", "program": "our DFT code", "known_error": "In our tests on over 100 crystals, our DFT code's and VASP's mean charges of an element differed by 0.01 e in the median, and by about 0.3 e at most, in perchlorates, where our DFT code's match a calculation with all the electrons."}, "notes": ["A Bader charge is not an oxidation state: in a salt it's usually smaller, and in an alloy it also counts how the atoms share the space.", "Our own script averages the atoms' charges, and gives any maximum of the density on a bond between two like atoms of a non-metal or metalloid to those atoms.", "Electrons between the atoms, as in an electride, count as an atom's unless the density has a maximum there.", "The remaining notes are on the crystal's structure and ground state.", "r²SCAN can give a metal moments that are too large, or that the real one lacks, and can choose the wrong order."], "caution": "The crystal's structure or ground state is in some doubt; see the notes after the results.", "structure": {"cell": {"a": 8.279, "b": 4.219, "c": 10.836}, "sites": [["La", "4c", 0.0513, 0.25, 0.1871], ["La", "4c", 0.3172, 0.25, 0.9601], ["Ge", "4c", 0.1555, 0.25, 0.6767]], "relaxed_in": "r²SCAN", "starting_structure": "a calculated one from the Alexandria database"}, "values": {"mean_charges_e": {"La": 0.95, "Ge": -1.9}, "mean_basin_volumes_Å3": {"La": 30.2, "Ge": 34.2}}, "ground_state": {"method": "r²SCAN", "program": "our DFT code", "energy_above_hull_meV_per_atom": 34, "magnetic_order": "ferromagnetic", "kind_of_order_is_decided_in_this_method": false}, "notes_on_the_results": {"notes": ["The remaining notes are on the crystal's structure and ground state.", "The magnetic order is undecided, since a rougher run with opposed spins, which are slight within the atomic spheres, ended near or below parallel spins and wasn't followed up."]}, "run_times": {"this_property": ["Our DFT code, r²SCAN single point with Bader charges, 2 runs (12 atoms, 216 k-points, spin-polarised): 68 s to 1.8 min each on 16 vCPUs."]}}